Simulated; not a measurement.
{"property": "core-level binding energies and their shifts (XPS)", "surface": "amorphous HfO₂ with 6.7 F per nm²", "species": "HF (hydrogen fluoride), after a reaction on the surface. It is split into F (bonded to the surface's Hf) and H (bonded to the surface's O). Within the adsorbate 1 F–H bond opened.", "structure_from": "r²SCAN+rVV10 in our DFT code relaxed it, after a search with a learned potential. That search was for the whole adsorbate and met this product on the way, so other products may lie lower, and the barrier to it wasn't calculated. In that functional it lies at -1.53 eV from the clean slab and the free adsorbate.", "series": ["Core levels of the products of the adsorption of the hydrides of C, N, O and F on amorphous HfO₂ with 6.7 F per nm², changing the element", "Core levels of the products of the adsorption of the hydrogen halides on amorphous HfO₂ with 6.7 F per nm², changing the halogen", "Core levels of the products of the adsorption of fluorinating gases on amorphous HfO₂ with 6.7 F per nm², changing the gas", "Core levels of the products of the adsorption of HF on amorphous HfO₂, changing how the surface is ended"], "slab": "The slab was cut from a glass that the learned potential PET-MAD-S 1.6 quenched from the melt, and that r²SCAN+rVV10 relaxed to zero stress. Its lower part is held, and carries three split water molecules. That potential placed the water, and annealed the slab, and r²SCAN+rVV10 then chose among several forms. The top's F atoms took the places of the hydroxyls from four split water molecules. Here its cell has 55 O, 28 Hf, 9 F and 7 H in all, on 1.19 nm², which makes 0.84 of the added species per nm². This is one patch of 1.2 nm² of one glass, whose sites differ from each other and from other patches'. The clean face is metastable, as a rearranged form of a slab of 97 atoms lies about 0.3 eV lower in r²SCAN+rVV10.", "definition": "A binding energy is the energy that takes one electron out of that atom's core shell, with the other electrons relaxed and the nuclei held, as in the main line of an X-ray photoelectron spectrum (XPS). It counts from the clean face's vacuum level, with the substrate's own lines held where they are on the clean face, as spectra are aligned in practice. A measured spectrum counts from the sample's Fermi level, and so lies several eV lower, so it's the distances between the lines here, the substrate's included, that compare with one. A shift is this line less the other, so that a positive one is a higher binding energy. Its initial-state part is the change in the depth of the shell's Kohn–Sham level without a hole, and its final-state part is the rest, which is negative where the hole is better screened. Satellites, multiplets and vibrations are left out.", "method": "Plane-wave PAW DFT in VASP 6.6.1, in r²SCAN, HSE06 and PBEsol, all on that one structure, with a cutoff of 450 eV, real-space projectors, Gaussian smearing of 0.05 eV, the Γ point, and the Coulomb kernel cut off across the vacuum. The PAW files are O, Hf_sv_GW, F and H. Each energy is the difference of two self-consistent total energies, with and without the hole (ΔSCF). The hole is spherical and has no spin, and the rest of the core is frozen. The runs have no spin. The electron leaves the slab. Our own classical correction turns the thin slab, with a hole in every cell, into a thick solid with one hole. It treats the hole as a charge in a layered dielectric (after Komsa and Pasquarello, Phys. Rev. Lett. 110, 095505, 2013), whose permittivity is the slab's own answer to a field in r²SCAN. With a hole the bands' fillings are held, with few or no empty bands, so VASP's warnings of too few bands and of their order are expected. The energy is minimised until a step gains under 3 meV, or for at most 16 steps (twice, if those still gain over 30), in PBEsol from the ground state's orbitals, and then in each other functional from the last one's. That aims at the state which grows out of the ground state, though where the hole pulls an empty level down, electrons can drift into it. Charges are Bader's, from critic2, and count the hole's own. They're only a rough guide to a shift, since a hole makes its atom's basin swell, and the border between two atoms of one element moves easily. So a species' gain of Bader electrons overstates what the hole draws from the slab, most of all where its atom is bonded to the surface. A bond here is a distance within about 0.4 Å of the sum of two covalent radii.", "scale": "The calculation gives only differences, so each functional is made to match one measured line of each element, which no shift depends on: F 1s at 694.31 eV in HF gas (as given by Beach, 1985); Hf 4f7/2 at 14.2 eV from the Fermi level in hafnium (as given by the X-Ray Data Booklet), with HSE06 made to match r²SCAN on HfCl4 gas instead; O 1s at 539.9 eV in H2O gas (as given by Ozaki et al., 2016). ", "known_errors": "Our lab check was on OH, water and small molecules on oxides, half of them on TiO₂. r²SCAN missed 14 measured shifts between two lines of one element in one sample by 0.30 eV on average, or 11% of their mean size (HSE06 by 0.31 eV and PBEsol by 0.29 eV), and by 1.1 at most, and had the right sign in 14 of the 14 of 0.2 eV or more. It missed 4 distances between lines of unlike elements by 0.34 eV on average, or 0.16% (HSE06 by 0.26 eV and PBEsol by 0.53 eV), and by 0.5 at most. That met our own marks. It had no case like this one, with such a species on this sort of substrate, so these values' errors may be larger. A transition metal's own line in a compound is less sure: r²SCAN missed 6 measured shifts of Ti, Cr, Fe and Co between gases by 0.45 eV on average, or 18% (HSE06 by 0.30 eV). The scale of Hf is set in a metallic crystal, and carries over to other materials less well. On such scales r²SCAN's binding energies of gases were off from measurements by -0.1 to +0.1 eV for Sn, -1.2 to -0.3 eV for Ti, -1.1 to -0.3 eV for Cr, +0.3 to +0.4 eV for Fe and +0.2 to +0.9 eV for Co (at most 0.3%), and no other element was tested. A distance between such a line and another element's has that error too, and shifts between like compounds should be surer. On the molecules by which we chose the PAW files, r²SCAN's shifts differed on average from those of all-electron PySCF, whose whole core relaxes, by 0.03 eV for F (3%; 8 molecules; 0.01 eV in the final-state part alone), 0.04 eV for Hf (2%; 3 molecules; 0.25 eV in the final-state part alone) and 0.03 eV for O (2%; 8 molecules; 0.05 eV in the final-state part alone). In tests on a few insulators and semiconductors, a line moved by 0.03 eV on average and 0.16 at most with the holes twice as far apart, at the same coverage (21 holes, in PBEsol); by 0.03 eV on average and 0.10 at most with a thicker slab (9 holes, in PBEsol); by 0.01 eV on average and 0.08 at most with a finer k-mesh (15 holes, in PBEsol); by 0.03 eV on average and 0.13 at most with a cutoff of 600 eV and exact projectors (9 holes, in r²SCAN). Between our thin slabs of one compound, the distance of the substrate's own lines from each other varies by up to about 0.4 eV (0.7 in SrTiO₃). No shift of a surface species from a free molecule was checked against measurements, and such a one also has the error of the face's vacuum level. The lines are for this coverage, and include the field of the species in the other cells. In three PBEsol tests outside metals, a quarter of the coverage moved a line by 0.14 to 0.37 eV, or 14 to 27% of the species' change to the vacuum level. A line also depends on its structure: bonds 0.02 Å shorter moved one molecule's Hf 4f by 0.22 eV.", "substrate": {"about": "Its own lines are of a hole on one atom near the clean slab's middle, which is only 7 Å under its outermost atoms, moved by their initial-state shifts to the mean of that element's atoms there.", "binding_energy_eV": {"Hf 4f7/2": {"r²SCAN": 21.88, "HSE06": 21.89, "PBEsol": 21.55}, "O 1s": {"r²SCAN": 535.63, "HSE06": 535.63, "PBEsol": 535.78}}, "standard_deviation_of_those_atoms'_levels_in_r²SCAN_eV": {"Hf": 0.26, "O": 0.31}, "electronic_permittivity_in_the_slab's_middle_in_r²SCAN": 4.3, "change_of_the_vacuum_level_from_the_clean_face's_in_r²SCAN_eV": 0.24}, "lines": [{"line": "F 1s", "atom": "F1", "which_is": "F, bonded to Hf of the surface", "atoms_like_it_with_itself": 1, "bond_lengths_ang": {"surface Hf": [1.93]}, "height_over_the_clean_face's_outermost_heavy_atom_ang": -1.5, "binding_energy_eV": {"r²SCAN": 689.4, "HSE06": 689.34, "PBEsol": 689.43}, "shifts": [{"from": "free HF's F bonded to H", "eV": {"r²SCAN": -4.91, "HSE06": -4.97, "PBEsol": -4.88}, "initial-state_part_in_r²SCAN_eV": -1.35, "final-state_part_in_r²SCAN_eV": -3.56}], "in_r²SCAN": {"bader_charge_without_and_with_the_hole_e": [-0.71, 0.04], "species'_gain_of_bader_electrons_with_the_hole": 0.25, "correction_for_the_hole's_images_already_included_eV": 2.54}}, {"line": "Hf 4f7/2", "atom": "Hf2", "which_is": "surface Hf bonded to 5 O and F, and to F of the species", "atoms_like_it_with_itself": 1, "bond_lengths_ang": {"O": [2.06, 2.11, 2.13, 2.17, 2.7], "F": [2.15], "species F": [1.93]}, "height_over_the_clean_face's_outermost_heavy_atom_ang": -3.2, "binding_energy_eV": {"r²SCAN": 22.39, "HSE06": 22.41, "PBEsol": 22.02}, "shifts": [{"from": "the substrate's own line", "eV": {"r²SCAN": 0.51, "HSE06": 0.52, "PBEsol": 0.47}, "initial-state_part_in_r²SCAN_eV": 0.23, "final-state_part_in_r²SCAN_eV": 0.28}], "in_r²SCAN": {"bader_charge_without_and_with_the_hole_e": [2.7, 2.87], "correction_for_the_hole's_images_already_included_eV": 2.32}}, {"line": "O 1s", "atom": "O3", "which_is": "surface O bonded to H and 3 Hf", "atoms_like_it_with_itself": 1, "bond_lengths_ang": {"H": [0.97], "Hf": [2.21, 2.33, 2.43]}, "height_over_the_clean_face's_outermost_heavy_atom_ang": -3.4, "binding_energy_eV": {"r²SCAN": 538.04, "HSE06": 538.04, "PBEsol": 538.0}, "shifts": [{"from": "the substrate's own line", "eV": {"r²SCAN": 2.4, "HSE06": 2.41, "PBEsol": 2.23}, "initial-state_part_in_r²SCAN_eV": 1.39, "final-state_part_in_r²SCAN_eV": 1.01}], "in_r²SCAN": {"bader_charge_without_and_with_the_hole_e": [-1.38, -0.88], "correction_for_the_hole's_images_already_included_eV": 2.32}}], "agreement_of_the_functionals": {"shifts_whose_sign_they_agree_on": 3, "shifts_whose_sign_they_disagree_on": 0, "their_mean_span": "0.11 eV, or 4% of the shifts' mean size"}, "clean_face's_top_atoms'_binding_energies_in_r²SCAN_eV": ["F bonded to 2 Hf, 1.6 Å deep: 691.22", "Hf bonded to 5 O and F, 3.2 Å deep: 22.53", "O bonded to 3 Hf, 2.7 Å deep: 535.73", "F bonded to Hf, 0.0 Å deep: 690.53", "Hf bonded to 6 O and F, 3.5 Å deep: 22.35", "Hf bonded to 5 F and O, 1.8 Å deep: 23.44", "Hf bonded to 3 O and 4 F, 2.7 Å deep: 22.87", "Hf bonded to 4 O and 2 F, 3.4 Å deep: 22.77"], "structure": {"about": "In Å, with z along the outward normal. The atoms with lines are numbered, and the rest of the species and the slab's nearest atoms follow.", "cell_ang": [[11.045, 0.0, 0.0], [-0.301, 10.819, 0.0], [0.0, 0.0, 23.0]], "atoms": ["F1 0.00 0.00 0.00", "Hf2 -0.58 -0.77 -1.68", "O3 4.06 -0.01 -1.83", "H 3.99 -0.19 -0.88", "O 0.40 0.64 -2.82", "O -1.37 -1.55 -3.47", "O 1.42 -1.50 -1.83", "F -2.36 -1.07 -0.51", "O -2.02 0.79 -2.11", "Hf 2.26 -0.11 -3.12", "Hf 4.59 2.26 -1.95", "Hf 5.25 -2.04 -2.43", "F 5.90 -1.22 -0.53", "F 5.46 1.42 -0.22", "O 2.65 1.98 -2.81", "O 3.40 -2.08 -3.34", "O -0.19 -3.41 -2.13", "O 3.70 0.34 -4.63", "O -4.65 1.56 -2.56", "O -4.03 -0.99 -2.61", "Hf -3.78 0.41 -1.18", "Hf -1.02 2.03 -3.48", "O 3.91 -3.40 -1.22"]}, "run_times": ["the ground state of a slab in VASP, in PBEsol and then r²SCAN and then HSE06, with its answer to a field (99 atoms): 1,771 s on 16 vCPUs (Intel Xeon).", "a core hole of a slab in VASP, in PBEsol and then r²SCAN and then HSE06, 3 runs (99 atoms): 1,077 to 1,515 s each on 16 vCPUs (AMD EPYC)."]}